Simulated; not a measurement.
{"formula": "KN3", "space_group": "I4/mcm", "property": "relaxed structure and ground state", "method": {"name": "RPBE", "program": "dft", "in_general": "The crystal is relaxed with density functional theory in a plane-wave PAW code, using RPBE, a GGA functional, with spin. DFT starts from a learned potential's guess (PET-MAD or PET-OMat) where that lies near the starting structure, and from the starting structure too where the guess goes far. A few collinear magnetic orders are tried wherever a moment survives, and the relaxation keeps the starting symmetry unless such an order lowers it. All this is at 0 K, for perfectly ordered crystals, without zero-point energy, spin–orbit coupling, a Hubbard U or long-range dispersion forces."}, "structure": {"cell": {"a": 6.416, "c": 7.568}, "sites": [["K", "4a", 0, 0, 0.25], ["N", "4d", 0, 0.5, 0], ["N", "8h", 0.1312, 0.6312, 0]], "relaxed_in": "RPBE", "starting_structure": "a measured one from the Crystallography Open Database", "before_relaxation": {"space_group": "I4/mcm", "cell": {"a": 6.094, "c": 7.056}, "sites": [["K", "4a", 0, 0, 0.25], ["N", "4d", 0, 0.5, 0], ["N", "8h", 0.133, 0.633, 0]]}}, "values": {"volume_Å3_per_atom": 19.47, "density_g_per_cm3": 1.73, "formation_energy_eV_per_atom": -0.02, "band_gap_eV": 4.18, "least_direct_gap_eV": 4.18, "magnetic_order": "none"}, "measured": ["Measured at an unlisted temperature: a = 6.094 Å and c = 7.056 Å (Frevel, Journal of the American Chemical Society, 1936; COD 1010391). Cells that old were often given in kX units, and so may be 0.2% too short. The relaxed volume is 18.9% larger. In the measured cell, the relaxed fractional coordinates put every atom within 0.02 Å of its measured place."], "notes_on_the_results": {"notes": ["Relaxed KN₃: space group I4/mcm, 8 atoms in the primitive cell, 19.47 Å³ per atom, 1.73 g/cm³", "Neighbours: K has 8 N at 3.14 Å [KN₈ square antiprism; 8 more N at 3.72 Å]. N1 has 2 N at 1.19 Å (180° apart). N2 has 1 N at 1.19 Å and 4 K at 3.14 Å. The shortest K–K distance is 3.78 Å.", "Formation energy: −0.020 eV per atom, from bcc K (space group Im-3m) and N₂ molecules.", "Magnetism: no moments survive from a start with parallel spins.", "Band gap (RPBE): 4.18 eV, direct, at the zone-boundary point k = (0, 0, 1). Here k is in the reciprocal axes of the conventional cell."]}, "run_times": {"this_calculation": ["RPBE single point, 2 runs (8 atoms): 1 s (256 k-points) and 3 s (4×4×4 k-mesh, spin-polarised) on 4 vCPUs (AMD EPYC).", "RPBE relaxation, 2 runs (8 atoms): 2 s (75 k-points, 2 steps) and 12 s (4×4×4 k-mesh, 7 steps) on 4 vCPUs (AMD EPYC).", "RPBE single point with band energies, 3 runs (8 atoms, 75 k-points): from 1 s (bands at 11 k-points) to 3 s (bands at 59 k-points) on 4 vCPUs (AMD EPYC), summing to 6 s.", "Together these used 96 vCPU-seconds."]}}